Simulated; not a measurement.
{"formula": "Zr3Pt3ZnIn2", "space_group": "Amm2", "property": "Bader charges", "method": {"name": "r²SCAN, with Bader's analysis of the density", "program": "our DFT code", "known_error": "In our tests on over 100 crystals, our DFT code's and VASP's mean charges of an element differed by 0.01 e in the median, and by about 0.3 e at most, in perchlorates, where our DFT code's match a calculation with all the electrons."}, "notes": ["Sites are numbered by element in the order of the structure's list, and are given only where an element's atoms differ by 0.05 e or more.", "A Bader charge is not an oxidation state: in a salt it's usually smaller, and in an alloy it also counts how the atoms share the space.", "Our own script averages the atoms' charges, and gives any maximum of the density on a bond between two like atoms of a non-metal or metalloid to those atoms.", "Electrons between the atoms, as in an electride, count as an atom's unless the density has a maximum there.", "The values leave out spin–orbit coupling."], "values": {"mean_charges_e": {"Zr": 1.73, "Pt": -1.84, "Zn": 0.07, "In": 0.14}, "charges_of_unlike_sites_e": {"Pt1": -1.6, "Pt2": -1.97}, "mean_basin_volumes_Å3": {"Zr": 14.2, "Pt": 24.9, "Zn": 14.0, "In": 19.1}}, "structure": {"cell": {"a": 3.541, "b": 12.916, "c": 7.417}, "sites": [["Zr", "2a", 0, 0, 0], ["Zr", "4d", 0, 0.1903, 0.3807], ["Pt", "2a", 0, 0, 0.5675], ["Pt", "4e", 0.5, 0.1648, 0.0942], ["Zn", "2b", 0.5, 0, 0.3132], ["In", "4e", 0.5, 0.1324, 0.7241]], "relaxed_in": "r²SCAN", "starting_structure": "a calculated one from the Open Quantum Materials Database"}, "ground_state": {"method": "r²SCAN", "program": "our DFT code", "energy_above_hull_meV_per_atom": 4, "magnetic_order": "none"}, "run_times": {"this_property": ["Our DFT code, r²SCAN single point with Bader charges (9 atoms, 540 k-points): 60 s on 4 vCPUs (AMD EPYC)."]}}